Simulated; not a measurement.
{"formula": "Ti3Au4Al2", "space_group": "P-3m1", "property": "relaxed structure and formation energy", "method": {"name": "r²SCAN", "program": "our DFT code", "known_error": "On alloys and other crystals with few anions or none in our tests, it missed measured formation enthalpies by 0.05 eV per atom and volumes by 1.5% on average. Its competing phases and elements may have used any of our builds. Put on one zero, their energies agreed within 0.13 meV per atom in nine of ten, but about one magnetic run in fifty ended in another state."}, "notes": ["A learned potential took the relaxation's first steps, and DFT finished it. No distortion of lower symmetry was looked for, except any that an order of spins or orbitals brings, so the crystal may be unstable against one.", "The values with spin–orbit coupling rest on a further run, with no atom moved and the spins started along c. All the others leave it out. In our tests on six compounds, our DFT code and VASP differed by 0.01 eV per atom on average in the coupling's effect on the formation energy.", "The hull is built from a list of measured and predicted phases of these elements, in the same method. Most of those were relaxed by a learned potential and then loosely by DFT, which in a few left the potential's cell as it was.", "In our tests the cohesive energies of 22 transition metals missed by 0.4 eV per atom on average, and a compound carries its elements' errors in proportion.", "The states at the Fermi level are averaged over about 0.1 eV.", "A label such as Ti1 counts that element's sites, in the structure's order.", "The formation energy is relative to ω-Ti (lower in r²SCAN than its usual form), fcc Au and fcc Al.", "Our list of phases has no other structure of this formula, so none was compared.", "r²SCAN can give a metal moments that are too large, or that the real one lacks, and can choose the wrong order."], "structure": {"cell": {"a": 4.523, "c": 8.435}, "sites": [["Ti", "1a", 0, 0, 0], ["Ti", "2d", "1/3", "2/3", 0.4309], ["Au", "2c", 0, 0, 0.3325], ["Au", "2d", "1/3", "2/3", 0.0963], ["Al", "2d", "1/3", "2/3", 0.7697]], "relaxed_in": "r²SCAN", "before_relaxation": {"source": "a calculated one from the Alexandria database", "space_group": "P-3m1", "cell": {"a": 4.553, "c": 8.484}, "sites": [["Ti", "1a", 0, 0, 0], ["Ti", "2d", "1/3", "2/3", 0.4305], ["Au", "2c", 0, 0, 0.3333], ["Au", "2d", "1/3", "2/3", 0.0955], ["Al", "2d", "1/3", "2/3", 0.7679]]}}, "values": {"formation_energy_eV_per_atom": -0.448, "energy_above_hull_meV_per_atom": 85, "cohesive_energy_eV_per_atom": 4.33, "band_gap_eV": 0.0, "states_at_fermi_level_per_eV_per_atom": 0.43, "unenhanced_sommerfeld_coefficient_mJ_per_K2_per_mol_of_atoms": 1.02, "density_g_per_cm3": 10.95, "volume_Å3_per_atom": 16.6, "magnetic_order": "ferromagnetic", "kind_of_order_is_decided_in_this_method": true, "net_moment_μB_per_formula_unit": 1.96, "formation_energy_with_spin_orbit_eV_per_atom": -0.477, "band_gap_with_spin_orbit_eV": 0.0, "states_at_fermi_level_with_spin_orbit_per_eV_per_atom": 0.41, "dimensions_of_bonding": 3, "is_polar": false, "nearest_neighbours_Å": {"Ti–Au": 2.73, "Au–Al": 2.75}, "neighbours": {"Ti1": "8 Au (6 at 2.73 and 2 at 2.80 Å) and 6 Al at 3.25 Å", "Ti2": "4 Au (3 at 2.74 and 1 at 2.82 Å), 4 Al (1 at 2.86 and 3 at 3.11 Å) and 3 Ti at 2.86 Å", "Au1": "4 Ti (3 at 2.74 and 1 at 2.80 Å), 3 Al at 2.75 Å and 1 Au at 2.83 Å", "Au2": "4 Ti (3 at 2.73 and 1 at 2.82 Å), 4 Al (1 at 2.75 and 3 at 2.85 Å) and 3 Au at 3.08 Å", "Al": "7 Au (4 at 2.75 and 3 at 2.85 Å) and 7 Ti (1 at 2.86, 3 at 3.11 and 3 at 3.25 Å)"}, "lowest_mixture_of_other_formulas": [{"formula": "TiAuAl", "space_group": "P6_3/mmc", "share_of_atoms": 0.667, "formation_energy_eV_per_atom": -0.555, "structure_is_from": "the Materials Project"}, {"formula": "TiAu2", "space_group": "Cmcm", "share_of_atoms": 0.333, "formation_energy_eV_per_atom": -0.489, "structure_is_from": "our own calculations"}], "energy_above_that_mixture_meV_per_atom": 85}, "run_times": {"relaxation_and_ground_state": ["The learned potential PET-MAD, first guess at the structure, which DFT may not use (9 atoms): 14 s on 4 vCPUs (AMD EPYC).", "Our DFT code, r²SCAN single point, 5 runs (9 atoms): from 8 s (75 k-points, spin-polarised) to 25 s (375 k-points, spin-polarised, light settings) on 4 vCPUs, summing to 72 s.", "Our DFT code, r²SCAN single point, 8 runs (spin-polarised): from 8 s (9 atoms, 576 k-points, light settings) to 89 s (36 atoms, 144 k-points, light settings) on 16 vCPUs, summing to 4.0 min.", "Our DFT code, r²SCAN relaxation (9 atoms, 320 k-points, spin-polarised, 6 steps): 9 s on 16 vCPUs (AMD EPYC).", "Our DFT code, r²SCAN single point (9 atoms, 375 k-points, spin-polarised, light settings): 2.3 min on 4 vCPUs (AMD EPYC).", "Our DFT code, r²SCAN single point, 2 runs (18 atoms, spin-polarised, light settings): 44 s (225 k-points) and 48 s (250 k-points) on 16 vCPUs (Intel Xeon).", "Our DFT code, r²SCAN single point with band energies (9 atoms, 726 k-points, bands at 208 k-points, spin-polarised): 13 s on 16 vCPUs (AMD EPYC).", "Our DFT code, r²SCAN single point with density of states (9 atoms, 196 k-points, 1,568-point k-mesh for the density of states, spin-polarised): 15 s on 16 vCPUs (AMD EPYC).", "Our DFT code, r²SCAN+SOC single point with density of states (9 atoms, 196 k-points, 1,568-point k-mesh for the density of states): 30 s on 16 vCPUs (AMD EPYC).", "Together these used 2.0 vCPU-hours."]}}